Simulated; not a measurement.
{"formula": "Hg2AsCl2", "space_group": "C2/m", "property": "electric field gradients and quadrupole couplings", "method": {"name": "r²SCAN+rVV10", "program": "dft", "known_error": "These runs use's own PAW data, which differ from the ground state's."}, "notes": ["The gradients are for atoms at rest. Vzz is the tensor's principal value of largest size. A coupling is the size of eQVzz/h, for the isotope's tabulated quadrupole moment Q (Stone, IAEA, INDC(NDS)-0833, 2021). A site's number counts its element's sites in the structure's order.", "Spin–orbit coupling is left out, which can move the gradients at and beside Hg. In our tests it moved some heavy elements' by next to nothing, and Bi's in Bi₂Se₃ by over half.", "The remaining notes are on the crystal's structure and ground state.", "A measured crystal that otherwise matches it is reported with a distortion to a lower symmetry, which the calculated one lacks.", "The gap in r²SCAN+rVV10 is typically 20 to 30% too narrow, by our tests."], "caution": "Some of these results are doubtful; see the notes after them.", "structure": {"cell": {"a": 8.849, "b": 8.204, "c": 7.829, "beta": 117.08}, "sites": [["Hg", "4e", 0.25, 0.25, 0], ["Hg", "4i", 0.2073, 0, 0.4429], ["As", "4i", 0.1507, 0, 0.1004], ["Cl", "4h", 0, 0.2255, 0.5], ["Cl", "4i", 0.3916, 0, 0.7853]], "relaxed_in": "r²SCAN+rVV10", "starting_structure": "a calculated one from the Alexandria database"}, "values": {"sites": {"Hg1": {"Vzz_1e21_V_per_m2": -67.4, "asymmetry": 0.17, "Vzz_axis": "towards a neighbouring As", "isotope": "201Hg", "quadrupole_coupling_size_MHz": 631, "highest_NQR_line_MHz": 317}, "Hg2": {"Vzz_1e21_V_per_m2": -41.5, "asymmetry": 0.28, "Vzz_axis": "towards a neighbouring As", "isotope": "201Hg", "quadrupole_coupling_size_MHz": 388, "highest_NQR_line_MHz": 197}, "As": {"Vzz_1e21_V_per_m2": 10.9, "asymmetry": 0.07, "isotope": "75As", "quadrupole_coupling_size_MHz": 81.7, "highest_NQR_line_MHz": 40.9}, "Cl1": {"Vzz_1e21_V_per_m2": -5.14, "asymmetry": 0.88, "isotope": "35Cl", "quadrupole_coupling_size_MHz": 10.2, "highest_NQR_line_MHz": 5.69}, "Cl2": {"Vzz_1e21_V_per_m2": 14.4, "asymmetry": 0.1, "isotope": "35Cl", "quadrupole_coupling_size_MHz": 28.4, "highest_NQR_line_MHz": 14.2}}}, "ground_state": {"method": "r²SCAN+rVV10", "program": "dft", "energy_above_hull_meV_per_atom": 0, "magnetic_order": "none"}, "notes_on_the_results": {"notes": ["We haven't compared a gradient at Hg1 and Hg2 with measurement, so the known error doesn't cover it.", "Where the asymmetry is near 1, Vzz's sign and axis say little."]}, "run_times": {"this_property": ["r²SCAN+rVV10 single point with electric field gradients (10 atoms, 144 k-points): 41 s on 4 vCPUs (Intel Xeon)."]}}